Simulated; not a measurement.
{"formula": "YCuO3", "space_group": "Pnma", "property": "Bader charges", "method": {"name": "r²SCAN, with Bader's analysis of the density", "program": "our DFT code", "known_error": "In our tests on over 100 crystals, our DFT code's and VASP's mean charges of an element differed by 0.01 e in the median, and by about 0.3 e at most, in perchlorates, where our DFT code's match a calculation with all the electrons."}, "notes": ["Sites are numbered by element in the order of the structure's list, and are given only where an element's atoms differ by 0.05 e or more.", "A Bader charge is not an oxidation state: in a salt it's usually smaller, and in an alloy it also counts how the atoms share the space.", "Our own script averages the atoms' charges, and gives any maximum of the density on a bond between two like atoms of a non-metal or metalloid to those atoms."], "caution": "The crystal's structure or ground state is in some doubt; see the notes after the results.", "values": {"mean_charges_e": {"Y": 2.26, "Cu": 1.29, "O": -1.18}, "charges_of_unlike_sites_e": {"O1": -1.12, "O2": -1.22}, "mean_basin_volumes_Å3": {"Y": 11.9, "Cu": 8.2, "O": 12.1}}, "structure": {"cell": {"a": 6.22, "b": 6.959, "c": 5.199}, "sites": [["Y", "4c", 0.1039, 0.25, 0.4757], ["Cu", "4a", 0, 0, 0], ["O", "4c", 0.4555, 0.25, 0.6192], ["O", "8d", 0.155, 0.5495, 0.7074]], "relaxed_in": "r²SCAN", "starting_structure": "a calculated one from the Materials Project"}, "ground_state": {"method": "r²SCAN", "program": "our DFT code", "energy_above_hull_meV_per_atom": 31, "magnetic_order": "none"}, "notes_on_the_results": {"notes": ["The remaining notes are on the crystal's structure and ground state.", "Another structure of this formula, one from Alexandria in space group Pbcm, lies 23 meV per atom below the crystal.", "In r²SCAN, a gap as narrow as this crystal's is often half the real one, or less."]}, "run_times": {"this_property": ["Our DFT code, r²SCAN single point with Bader charges (20 atoms, 180 k-points): 22 s on 4 vCPUs (AMD EPYC)."]}}